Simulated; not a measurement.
{"material": "amorphous SiO₂/largely crystalline HfO₂ with an oxide layer of 75% Eu and 25% Pr", "family": "dipole layers between amorphous silica and largely crystalline hafnia", "design": {"dopant": "Eu", "codopant": "Pr", "share": 25}, "added_cations_1e14_per_cm2": {"Eu": 5.44, "Pr": 1.81}, "method": "Learned potentials made this structure. NEP89 quenched the two films, and PET-MAD relaxed them, and then, with every mass set to 25 u, melted the middle of the stack at 5000 K, held it at 3200 K for 4.5 ps, cooled it to 1400 K in 9 ps and then to 100 K, and relaxed it. r²SCAN in VASP at 420 eV (PAW, Γ point, dipole correction) then relaxed it for up to 12 steps, towards 0.12 eV/Å. Atoms tagged 0 stayed where the potentials put them, and those tagged 2 moved as one body. A threshold shift is the vacuum step of a blank, which is the same stack with a layer of HfO₂, less this stack's. The learned potential is poor for open 4f shells, so it melted Y in place of Eu, and only the DFT relaxation tells the two apart. There Eu is trivalent, with its 4f electrons held in the core, so their levels are left out of the gap. The learned potential is poor for open 4f shells, so it melted La in place of Pr, and only the DFT relaxation tells the two apart. There Pr is trivalent, with its 4f electrons held in the core, so their levels are left out of the gap. Our DFT code has no PAW file of Eu, Gd or Yb with 4f in the core, so VASP calculated these cells. The undoped ones are our DFT code's.", "check_against_measurements": "This method missed its check: for six elements, differences between mean shifts were 0.32 V off, where 0.25 was allowed and predicting no change gives 0.44. That supports a large change's direction, and not its size. The other quantities are unchecked. No measured shift was compared for Eu. No measured shift was compared for Pr.", "limits": "There is no silicon channel, gate metal or fixed charge, and the layer was put at the interface by hand. The potentials have no explicit long-range electrostatics. PET-MAD's energies favour large dipoles more than r²SCAN's do, so it probably exaggerates differences between layers. The slab's free faces can set its gap. The melt's height is fixed by an assumed volume for each oxide, which the added thickness mostly repeats.", "note": "This is one small glass. Its step scatters from glass to glass by 0.6 to 1.2 V, depending on the layer, so only the mean of many is a prediction. A state's shares are of its weight inside VASP's PAW spheres, and another division would give other shares.", "caution": "Some of these results are doubtful; see the notes after them.", "zero_of_the_shifts": "The blank only adds HfO₂ to HfO₂, which should shift nothing, yet its vacuum step lies 0.26 ± 0.05 V from that of the stack with no layer, for an unknown cause. So the zero of these shifts is unsure by about that much, and those from the blank were mostly more negative than the measured ones.", "threshold_shift_of_all_cells_V": {"mean": -0.383, "standard_error": 0.066, "cells": 128, "mean_from_the_stack_with_no_layer": -0.118}, "r2SCAN": {"vacuum_step_hafnia_less_silica_eV": -0.851, "slab_gap_eV": 4.371, "highest_filled_state_shares": {"Si": 0.0, "O": 0.94, "Hf": 0.03, "Eu": 0.03, "Pr": 0.0}, "lowest_empty_state_shares": {"Si": 0.0, "O": 0.14, "Hf": 0.83, "Eu": 0.03, "Pr": 0.0}, "threshold_shift_V": -0.622, "largest_force_left_eV_per_angstrom": 0.157, "dopants": {"Eu": {"effective_coordination_number": 4.62, "oxygen_bond_angstrom": 2.265, "share_of_its_oxygens_on_Si": 0.32, "share_of_its_oxygens_on_Hf": 0.68}, "Pr": {"effective_coordination_number": 5.86, "oxygen_bond_angstrom": 2.431, "share_of_its_oxygens_on_Si": 0.77, "share_of_its_oxygens_on_Hf": 0.46}}, "Si_O_Si_bridges": 38, "oxygens_on_one_Si": 20, "O_O_bonds": 0}, "structure_from_the_learned_potentials": {"cell_angstrom": [10.5, 10.5, 29.0], "elements": "Si Si O O O O O Si O O Si O O O Si O O O Si O O Si Si O O O O Si O O O O Si O Si O Si O Si O O O O O Si O Si Si Si O O Si Si O O O O O O Si O O O O O Si O Si Si O Si O O O O Hf O Hf Hf Hf O O O O O O Hf Hf Hf O O O Hf Hf Hf O O O O O Hf O O O O Hf Hf O O Hf O Hf O O O Hf Hf O O O Hf Hf O O Hf O Hf Hf O Hf O Hf O O O O O O O O O O O O O Eu Eu O O Eu O O O O Eu O O Pr O O Eu Eu Pr O", "tags": "00011101010000001100100100011011000111101101111110000000010110110001011022212212211211211212211211212222111122221212121212111122212211111111222211111111111111111111", "positions_angstrom": [[7.484, 8.54, 6.046], [7.099, 0.85, 6.034], [1.597, 6.34, 5.703], [3.513, 1.979, 13.01], [3.279, 6.678, 11.718], [8.522, 0.477, 11.611], [4.735, 9.194, 8.712], [8.174, 10.079, 10.352], [6.748, 2.186, 5.168], [6.206, 7.543, 18.12], [2.865, 2.581, 6.171], [6.34, 3.605, 7.278], [8.898, 7.745, 6.092], [1.711, 3.65, 5.734], [1.023, 4.974, 6.345], [5.766, 0.5, 6.934], [2.4, 8.77, 9.965], [7.438, 3.183, 10.769], [5.43, 6.338, 5.809], [4.28, 2.982, 5.531], [5.125, 3.935, 12.043], [6.027, 9.98, 8.184], [9.657, 0.68, 7.864], [10.011, 3.06, 11.175], [5.428, 6.012, 7.424], [2.886, 7.628, 7.66], [1.308, 4.886, 7.947], [2.636, 5.49, 10.908], [1.145, 6.028, 10.355], [9.919, 5.189, 6.153], [6.807, 10.474, 9.547], [3.589, 4.197, 14.385], [6.574, 5.019, 8.061], [10.076, 2.051, 8.659], [5.82, 3.424, 5.738], [1.897, 2.694, 9.948], [5.47, 8.313, 14.334], [2.47, 4.296, 12.06], [3.722, 3.582, 12.889], [6.456, 7.503, 5.38], [4.764, 2.675, 9.817], [9.512, 4.796, 9.464], [7.07, 8.876, 7.594], [8.464, 5.368, 11.789], [5.852, 3.642, 10.606], [6.213, 4.934, 9.632], [8.796, 4.136, 10.799], [0.542, 9.235, 14.376], [8.236, 6.379, 15.507], [3.097, 2.569, 7.77], [2.08, 8.963, 5.574], [1.762, 10.338, 6.405], [2.645, 7.499, 6.056], [8.332, 1.097, 7.054], [2.472, 10.2, 7.848], [7.482, 9.965, 5.234], [10.321, 6.966, 8.104], [0.63, 0.744, 10.966], [4.007, 6.961, 5.366], [0.331, 5.651, 9.011], [8.439, 8.512, 10.921], [2.395, 1.121, 5.65], [9.373, 10.093, 9.104], [3.36, 4.769, 9.631], [0.201, 0.15, 6.734], [9.241, 6.435, 6.983], [7.943, 5.784, 7.674], [0.416, 2.091, 10.118], [3.154, 8.936, 8.582], [8.595, 7.249, 14.158], [3.282, 3.169, 9.257], [5.884, 4.93, 5.082], [5.68, 4.146, 21.902], [5.682, 7.646, 21.895], [8.207, 0.652, 22.096], [8.02, 7.518, 19.031], [8.204, 7.651, 22.093], [4.423, 0.646, 23.479], [3.681, 0.663, 14.469], [9.673, 4.148, 23.491], [2.953, 7.643, 22.086], [1.754, 10.362, 14.461], [2.127, 2.597, 20.295], [0.432, 0.659, 21.898], [0.573, 2.864, 15.478], [7.056, 3.405, 17.331], [4.424, 4.144, 23.485], [5.967, 0.506, 19.664], [0.287, 6.36, 16.644], [5.713, 2.398, 23.859], [3.35, 1.769, 16.158], [0.429, 4.146, 21.908], [9.673, 7.649, 23.48], [5.391, 2.212, 16.942], [0.407, 4.381, 19.565], [3.274, 2.392, 23.914], [1.332, 7.237, 18.021], [1.898, 3.976, 18.128], [0.465, 9.401, 23.842], [0.702, 8.592, 12.855], [1.841, 9.397, 22.375], [0.431, 7.645, 21.897], [2.957, 0.649, 22.089], [3.274, 9.394, 23.9], [9.947, 4.551, 17.753], [0.632, 7.692, 19.779], [2.674, 0.658, 19.671], [1.831, 5.508, 15.735], [8.523, 5.904, 23.913], [9.676, 0.65, 23.483], [5.684, 0.656, 21.9], [1.837, 2.396, 22.388], [8.749, 7.142, 16.936], [5.713, 9.397, 23.847], [6.954, 2.204, 20.242], [7.089, 5.899, 22.384], [9.207, 3.148, 16.29], [8.205, 4.149, 22.105], [8.424, 2.141, 14.728], [3.275, 5.899, 23.911], [3.538, 3.937, 19.228], [7.092, 9.401, 22.383], [9.539, 8.893, 19.271], [6.627, 8.925, 15.235], [7.874, 7.184, 12.383], [6.42, 0.622, 17.745], [4.422, 7.644, 23.474], [1.837, 5.893, 22.387], [8.526, 9.4, 23.911], [2.343, 3.561, 16.066], [0.464, 5.901, 23.859], [7.089, 2.4, 22.39], [7.086, 6.069, 20.176], [1.274, 0.712, 18.42], [4.32, 5.738, 19.142], [9.084, 1.375, 17.276], [1.719, 5.831, 20.306], [4.282, 9.872, 19.558], [5.642, 1.226, 15.226], [6.945, 9.254, 20.154], [8.525, 2.399, 23.918], [5.713, 5.898, 23.851], [0.465, 2.396, 23.862], [2.954, 4.145, 22.102], [9.342, 5.171, 15.41], [4.902, 7.704, 19.865], [5.15, 6.056, 16.862], [4.39, 9.426, 13.822], [4.258, 3.983, 17.217], [7.753, 4.0, 19.379], [6.77, 5.812, 15.592], [1.772, 9.355, 20.307], [0.76, 7.92, 15.324], [4.456, 7.278, 15.157], [0.54, 9.088, 10.768], [9.643, 10.047, 14.571], [9.641, 6.19, 19.641], [2.59, 6.822, 13.874], [9.612, 2.895, 19.815], [4.381, 1.989, 18.98], [9.832, 0.751, 19.197], [7.701, 0.2, 15.754], [9.976, 1.482, 13.233], [6.076, 7.554, 12.986]]}, "structure_after_r2SCAN": {"cell_angstrom": [10.5, 10.5, 29.0], "elements": "Si Si O O O O O Si O O Si O O O Si O O O Si O O Si Si O O O O Si O O O O Si O Si O Si O Si O O O O O Si O Si Si Si O O Si Si O O O O O O Si O O O O O Si O Si Si O Si O O O O Hf O Hf Hf Hf O O O O O O Hf Hf Hf O O O Hf Hf Hf O O O O O Hf O O O O Hf Hf O O Hf O Hf O O O Hf Hf O O O Hf Hf O O Hf O Hf Hf O Hf O Hf O O O O O O O O O O O O O Eu Eu O O Eu O O O O Eu O O Pr O O Eu Eu Pr O", "tags": "00011101010000001100100100011011000111101101111110000000010110110001011022212212211211211212211211212222111122221212121212111122212211111111222211111111111111111111", "positions_angstrom": [[7.484, 8.54, 6.046], [7.099, 0.85, 6.034], [1.597, 6.34, 5.703], [3.463, 2.011, 12.765], [3.455, 6.769, 11.515], [8.725, 0.275, 11.552], [4.735, 9.194, 8.712], [8.182, 10.006, 10.287], [6.748, 2.186, 5.168], [6.528, 7.459, 17.66], [2.865, 2.581, 6.171], [6.34, 3.605, 7.278], [8.898, 7.745, 6.092], [1.711, 3.65, 5.734], [1.023, 4.974, 6.345], [5.766, 0.5, 6.934], [2.412, 8.758, 9.955], [7.506, 3.053, 10.568], [5.43, 6.338, 5.809], [4.28, 2.982, 5.531], [5.276, 3.879, 11.962], [6.027, 9.98, 8.184], [9.657, 0.68, 7.864], [10.061, 3.005, 11.149], [5.428, 6.012, 7.424], [2.886, 7.628, 7.66], [1.308, 4.886, 7.947], [2.75, 5.567, 10.801], [1.205, 6.044, 10.325], [9.919, 5.189, 6.153], [6.816, 10.492, 9.534], [3.887, 4.109, 14.272], [6.574, 5.019, 8.061], [10.076, 2.051, 8.659], [5.82, 3.424, 5.738], [1.913, 2.797, 9.933], [5.517, 8.305, 14.131], [2.626, 4.422, 12.011], [3.853, 3.592, 12.75], [6.456, 7.503, 5.38], [4.788, 2.651, 9.758], [9.561, 4.76, 9.45], [7.07, 8.876, 7.594], [8.408, 5.243, 11.717], [5.938, 3.566, 10.514], [6.25, 4.924, 9.63], [8.826, 4.039, 10.744], [0.656, 9.256, 14.222], [8.54, 6.503, 15.003], [3.097, 2.569, 7.77], [2.08, 8.963, 5.574], [1.762, 10.338, 6.405], [2.645, 7.499, 6.056], [8.332, 1.097, 7.054], [2.472, 10.2, 7.848], [7.482, 9.965, 5.234], [10.321, 6.966, 8.104], [0.767, 0.728, 10.843], [4.007, 6.961, 5.366], [0.351, 5.649, 9.012], [8.338, 8.382, 10.689], [2.395, 1.121, 5.65], [9.364, 10.056, 9.028], [3.432, 4.797, 9.531], [0.201, 0.15, 6.734], [9.241, 6.435, 6.983], [7.943, 5.784, 7.674], [0.477, 2.093, 10.063], [3.154, 8.936, 8.582], [8.838, 7.444, 13.69], [3.316, 3.193, 9.231], [5.884, 4.93, 5.082], [6.031, 4.134, 21.387], [6.033, 7.634, 21.38], [8.558, 0.641, 21.581], [8.296, 7.553, 18.589], [8.555, 7.639, 21.578], [4.774, 0.634, 22.964], [3.734, 0.677, 14.192], [10.024, 4.137, 22.976], [3.304, 7.631, 21.571], [1.772, 10.492, 14.231], [2.341, 2.562, 19.818], [0.784, 0.647, 21.383], [0.713, 2.867, 15.012], [6.897, 3.65, 16.783], [4.776, 4.132, 22.97], [6.186, 0.529, 19.186], [0.492, 6.352, 16.364], [6.064, 2.386, 23.344], [3.398, 1.734, 15.872], [0.78, 4.134, 21.393], [10.024, 7.637, 22.965], [5.395, 2.247, 16.533], [0.555, 4.427, 19.168], [3.625, 2.38, 23.399], [1.729, 7.206, 17.604], [1.942, 4.048, 17.708], [0.816, 9.389, 23.327], [0.926, 8.586, 12.74], [2.192, 9.385, 21.86], [0.782, 7.633, 21.382], [3.308, 0.637, 21.574], [3.625, 9.382, 23.385], [9.931, 4.544, 17.36], [0.951, 7.744, 19.283], [2.896, 0.658, 19.153], [1.889, 5.473, 15.281], [8.874, 5.892, 23.398], [10.028, 0.638, 22.968], [6.035, 0.644, 21.385], [2.188, 2.384, 21.873], [8.987, 7.175, 16.491], [6.064, 9.385, 23.332], [7.293, 2.129, 19.746], [7.44, 5.887, 21.869], [9.394, 3.292, 15.734], [8.556, 4.138, 21.59], [8.597, 2.247, 14.244], [3.626, 5.887, 23.396], [3.638, 4.001, 18.853], [7.443, 9.389, 21.868], [9.866, 8.885, 18.772], [6.689, 8.997, 14.932], [7.79, 7.095, 12.126], [6.566, 0.752, 17.268], [4.773, 7.632, 22.959], [2.188, 5.882, 21.872], [8.877, 9.388, 23.396], [2.458, 3.608, 15.736], [0.814, 5.889, 23.344], [7.44, 2.388, 21.875], [7.464, 6.073, 19.715], [1.448, 0.707, 17.967], [4.743, 5.595, 18.781], [9.147, 1.669, 16.882], [2.098, 5.735, 19.806], [4.53, 9.908, 18.988], [5.649, 1.287, 14.789], [7.249, 9.295, 19.621], [8.876, 2.387, 23.403], [6.064, 5.886, 23.336], [0.816, 2.384, 23.346], [3.304, 4.133, 21.587], [9.658, 5.304, 14.929], [5.115, 7.693, 19.355], [5.589, 5.776, 16.418], [4.28, 9.317, 13.714], [4.232, 3.96, 16.873], [7.92, 3.987, 18.805], [7.095, 5.89, 14.883], [2.127, 9.332, 19.812], [0.934, 7.985, 15.18], [4.634, 7.181, 14.961], [0.48, 9.025, 10.67], [9.762, 10.055, 14.382], [10.008, 6.261, 19.136], [2.739, 7.002, 13.657], [9.848, 2.927, 19.457], [4.593, 2.05, 18.612], [9.953, 0.814, 18.769], [7.784, 0.342, 15.296], [10.396, 1.433, 13.099], [6.055, 7.631, 12.728]]}, "notes_on_the_results": {"known_limit": "Where our DFT code holds a lanthanide's 4f shell in the core, it uses pslibrary's PAW files with an added f projector. That projector was set by agreement with VASP, so a repeat in VASP isn't wholly independent. "}, "run_times": ["melt and quench of 2 cells with the learned potential PET-MAD, 64 runs (164 atoms): 2,054 to 5,279 s each on 4 vCPUs (AMD EPYC, Intel Xeon).", "r²SCAN relaxation in VASP, 128 runs (164 atoms): 1,186 to 5,922 s each on 16 vCPUs (AMD EPYC, Intel Xeon).", "HSE06 single point in VASP, 4 runs (164 atoms): 1,214 to 2,394 s each on 16 vCPUs (AMD EPYC)."]}